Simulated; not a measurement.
{"property": "adsorption energy", "adsorbate": "BF3", "adsorbate_name": "boron trifluoride", "adsorbate_formula": "BF3", "surface": "bare hexagonal La₂O₃(0001)", "series": ["Adsorption of the compounds MF3 on bare hexagonal La₂O₃(0001), changing the central atom M", "Adsorption of BF3 on bare oxides, changing the oxide"], "definition": "The energy of the slab with one adsorbate, less those of the relaxed clean slab and the free adsorbate, so that a negative one means binding. It has no zero-point, thermal or spin–orbit term.", "method": "Plane-wave PAW DFT, with a dipole correction and Gaussian smearing of 0.01 eV, extrapolated to none. r²SCAN+rVV10 relaxed the slabs at a cutoff of 570 eV with the Γ point. rev-vdW-DF2, RPBE-D3, HSE06-D3 and ωB97M-V are self-consistent single points on those structures, at 510 eV (570 for ωB97M-V). D3 is the dftd3 library's, with zero damping for RPBE and Becke–Johnson damping for HSE06. The free adsorbate is in a box, at Γ. The DFT code's cutoffs are the middle of a smooth edge, and its single points have its search for lower electronic states. The slab's runs have no spin, and that with the adsorbate was tested for a magnetic state.", "slab": "The slab was cut from the bulk crystal, with 2 layers of five planes, of which the lowest is held. Its back is bare and relaxed. Its cell has 54 O and 36 La, and one adsorbate on one side, which is 0.83 per nm².", "search": "The learned potential PET-MAD with D3 and another learned potential proposed poses from 208 starts and 48 further moves. DFT took a few steps in 10 trials, and went on to relax 2. The search was for the whole molecule, and didn't look for its reactions, whose products may lie much lower. Starts were put in contact, so a barrier may lie between the gas and a structure here.", "known_errors": "Against 25 measured energies of small molecules on bare MgO, TiO₂ and ZnO, r²SCAN+rVV10 passed our check. It missed them by 0.12 eV on average (20% of their mean), always binding too strongly, and changes between like cases by 0.08 eV (23%). The other methods' errors in the energies were 9% in rev-vdW-DF2, 17% in RPBE-D3, 24% in HSE06-D3 and 19% in ωB97M-V. None of those adsorbates had B or F, so this case counts as unchecked. In 76 adsorptions of molecules on silicon and, less often, its oxide and nitride, mostly weak ones, the mean differences from our values corrected to CCSD(T) were 8% (0.05 eV) for r²SCAN+rVV10, 10% for rev-vdW-DF2, 12% for ωB97M-V, 15% for RPBE-D3 and 17% for HSE06-D3. In 70 random cases, two searches that were at least as thorough as this one differed by over 0.05 eV in five (by up to 1.2 eV, or about 50%), and in a sixth only one of them found a minimum with the molecule whole. So a lower structure is missed in a few per cent or more. In 25 cases, 1.3 to 2 times the area moved the energy by 0.02 eV on average (1%), and 0.19 at most. In 27 cases on nine crystalline faces, a slab half as thick again moved it by 0.01 eV on average (1%) and 0.08 at most, but on rutile TiO₂(110) the thickness moved it by up to 0.3 eV (12%).", "adsorption_energy_eV": {"r²SCAN+rVV10": -2.63, "rev-vdW-DF2": -2.29, "RPBE-D3": -1.92, "HSE06-D3": -2.68, "ωB97M-V": -2.64}, "agreement": "The 5 functionals agree on the sign. They span 0.76 eV, or 29% of r²SCAN+rVV10's value.", "log10_of_the_desorption_rate_per_s": {"about": "Only an estimate, which takes the binding energy for the barrier. Its prefactor of 1e16 per second is assumed, and could be off by two or three powers of ten. Each 0.1 eV of error in the energy is about another, and r²SCAN+rVV10 mostly binds too strongly, so the true rate is probably higher, and may lie outside the range. A reaction may come first.", "150 °C": {"r²SCAN+rVV10": -15, "range_over_the_functionals": [-16, -7]}, "300 °C": {"r²SCAN+rVV10": -7, "range_over_the_functionals": [-8, -1]}}, "in_r²SCAN+rVV10": {"geometry": {"about": "A bond here is a distance within 0.4 Å of the sum of two covalent radii, or 0.3 Å with H.", "binding": "Its B is bonded to 1 O of the surface; 3 of its F are each bonded to 1 La of the surface.", "bonds_to_the_surface": {"adsorbate B (which had bonds to 3 F) to surface O (which had bonds to 3 La)": {"ang": [1.43], "bond_index_ICOBI": [0.88]}, "adsorbate F (which had bonds to 1 B) to surface La (which had bonds to 6 O)": {"ang": [2.66, 2.66, 2.66], "bond_index_ICOBI": [0.19, 0.19, 0.19]}}, "height_of_its_lowest_B_over_the_outermost_O_ang": 1.4, "its_most_changed_bonds_free_and_adsorbed_ang": {"B–F": [[1.311, 1.42], [1.311, 1.42], [1.311, 1.42]]}, "angles_free_and_adsorbed_deg": {"at its bonded B": [[120.0, 120.0, 120.0], [109.5, 109.5, 109.5]]}, "largest_move_in_the_slab_but_for_H_ang": {"La": 0.13}, "shortest_distance_to_its_periodic_images_ang": 9.47}, "parts_of_the_energy_eV": {"straining_the_slab": 0.37, "straining_the_adsorbate": 2.12, "joining_the_two_in_those_shapes": -5.12}, "rVV10's_term_within_the_whole_eV": -0.23, "bader_charges_e": {"net_on_the_adsorbate's_atoms": -0.07, "at_its_closest_bonds_before_and_after": {"adsorbate B (which had bonds to 3 F)": [2.51, 2.5], "surface O (which had bonds to 3 La)": [-1.38, -1.54], "adsorbate F (which had bonds to 1 B)": [-0.84, -0.86], "surface La (which had bonds to 6 O)": [2.09, 2.12]}}, "dipole_of_the_free_adsorbate_debye": 0.0, "shift_of_the_vacuum_level_on_adsorption_eV": 0.8, "vibrations": {"about": "Harmonic and unscaled. The slab is fixed but for atoms bonded to the adsorbate (unless 6.5 or more times as heavy as their partner), so some modes are partly the slab's. The zero-point change is with all of it fixed. The adsorbed list has only modes with over 12% of their kinetic energy on the adsorbate. Modes against the surface are rough, and those under 100 cm⁻¹ aren't listed.", "free_per_cm": [1465, 1461, 886, 684, 477, 476], "adsorbed_per_cm": [1061, 1019, 1019, 781, 566, 566, 541, 385, 385, 228, 228, 165], "change_of_zero_point_energy_on_adsorption_eV": 0.02}, "structure": {"about": "In Å, from the slab's nearest atom, with z along the outward normal.", "cell_ang": [[11.786, 0.0, 0.0], [-5.893, 10.207, 0.0], [0.0, 0.0, 27.0]], "adsorbate": ["B 0.00 0.00 1.43", "F 0.00 1.34 1.90", "F -1.16 -0.67 1.90", "F 1.16 -0.67 1.90"], "nearest_atoms_of_the_slab": ["O 0.00 0.00 0.00", "La 2.08 -1.20 -0.54", "La 0.00 2.40 -0.53", "La -2.08 -1.20 -0.53", "O 3.96 0.00 0.02", "O -1.98 3.43 0.02", "O -1.98 -3.44 0.02", "O 1.98 -3.44 0.02", "O 1.98 3.43 0.02", "O -3.96 0.00 0.03"]}}, "orbital_levels_from_the_vacuum_eV": {"about": "A thin slab's edges differ from a thick crystal's, and may be those of either face. An empty level within 1.2 eV of the vacuum is left out.", "r²SCAN+rVV10": {"clean_slab_over_the_whole_zone": {"highest_filled": -5.74, "lowest_empty": -1.34}, "free_adsorbate": {"highest_filled": -10.54}, "clean_slab_on_the_mesh": {"highest_filled": -5.81, "lowest_empty": -1.34}, "with_the_adsorbate_on_the_mesh": {"highest_filled": -6.6, "lowest_empty": -2.14, "shares_of_those_on_the_adsorbate": [0.0, 0.0]}}, "HSE06": {"clean_slab_over_the_whole_zone": {"highest_filled": -6.36}, "free_adsorbate": {"highest_filled": -11.84}, "clean_slab_on_the_mesh": {"highest_filled": -6.44}, "with_the_adsorbate_on_the_mesh": {"highest_filled": -7.27, "lowest_empty": -1.84, "shares_of_those_on_the_adsorbate": [0.0, 0.0]}}}, "runs_below": "They are those on the slab with its adsorbate, and any that ran out of memory. The references' had like inputs, and are left out with their warnings. The first steps were stopped after six on purpose, which the DFT code can call a failure.", "run_times": ["relaxations with a learned potential, and not DFT (94 atoms): 8 s on one shared H100.", "search for poses with the learned potential PET-MAD-S 1.6.0 and D3 (94 atoms): 945 s on 16 vCPUs (AMD EPYC).", "r²SCAN+rVV10 first steps from several poses in the DFT code, 3 runs (94 atoms): 332 to 893 s each on 8 vCPUs (AMD EPYC, Intel Xeon).", "r²SCAN+rVV10 relaxation, 2 runs (94 atoms): 158 to 168 s each on 8 vCPUs (Intel Xeon).", "r²SCAN+rVV10 forces at displaced structures, for vibrations, in the DFT code (94 atoms): 1,297 s on 8 vCPUs (Intel Xeon).", "r²SCAN+rVV10 single point (94 atoms): 273 s on 8 vCPUs (AMD EPYC).", "rev-vdW-DF2 and RPBE single points (94 atoms): 101 s on 8 vCPUs (Intel Xeon).", "HSE06 single point (94 atoms): 362 s on 8 vCPUs (AMD EPYC).", "ωB97M-V single point (94 atoms): 3,076 s on 8 vCPUs (Intel Xeon)."]}